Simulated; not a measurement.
{"formula": "Co2Ni5Pd2", "space_group": "C2/m", "property": "magnetocrystalline anisotropy and orbital moments", "method": {"name": "r²SCAN with spin–orbit coupling, in the projected form, by second variation, summed by tetrahedra, without the spins' canting", "program": "dft", "known_error": "On 20 ferromagnetic metals in our tests, given their measured structures and orders, it had the measured easy direction for 16 and the anisotropy constant within a factor of two for 10, but another order can reverse its sign. r²SCAN has no unique form for spins that can tilt. On 60 random magnets with small cells, in the DFT code but with smearing, older PAW data and coarser k-meshes, the spin–orbit part in its multicollinear form, which we trust less, differed from the projected form's by a median of 21%, and had the other sign for 6."}, "notes": ["The anisotropy field is 2K/M, the magnetic hardness is √(K/μ₀M²), and the bound on the energy product is for a coercivity as large as that field.", "The anisotropy is for 0 K, and includes the dipolar energy. We haven't tested the orbital moments against measurements.", "An element's sites are numbered as they come in the structure.", "The remaining notes are on the crystal's structure and ground state.", "r²SCAN puts the magnetic metals Cr, Fe and Co too low in energy beside many of their compounds, so one that has been made can seem unstable, most of all where that element is among its competing phases.", "r²SCAN can give a metal moments that are too large, or that the real one lacks, and can choose the wrong order."], "caution": "Some of these results are doubtful; see the notes after them.", "values": {"anisotropy_constant_MJ_per_m3": 0.13, "anisotropy_energy_meV_per_magnetic_atom": 0.012, "easy_axis": "[1 0 0.37]", "hard_axis": "[0.07 0 1]", "direction_is_clear_of_the_k_point_error": true, "anisotropy_field_T": 0.35, "magnetic_hardness_parameter": 0.44, "bound_on_the_energy_product_kJ_per_m3": 160, "spin_magnetisation_T": 0.93, "orbital_moments_μB": {"spins along [1 0 0.37]": {"Co": 0.092, "Ni1": 0.057, "Ni2": 0.062, "Ni3": 0.055, "Pd": 0.028}, "spins along b": {"Co": 0.087, "Ni1": 0.057, "Ni2": 0.061, "Ni3": 0.054, "Pd": 0.027}}}, "structure": {"cell": {"a": 10.895, "b": 3.586, "c": 5.656, "beta": 108.46}, "sites": [["Co", "4i", 0.2247, 0, 0.3325], ["Ni", "2a", 0, 0, 0], ["Ni", "4i", 0.1196, 0, 0.675], ["Ni", "4i", 0.3282, 0, 0.0019], ["Pd", "4i", 0.4428, 0, 0.6724]], "relaxed_in": "r²SCAN", "starting_structure": "a calculated one from the Alexandria database"}, "ground_state": {"method": "r²SCAN", "program": "dft", "energy_above_hull_meV_per_atom": 51, "magnetic_order": "ferromagnetic"}, "notes_on_the_results": {"notes": ["Spin–orbit coupling is added to the collinear state by second variation. In r²SCAN the spin moments within atomic spheres are Co 2.11, Ni1 0.87, Ni2 0.82, Ni3 0.86, Pd 0.28 μB. The magnetic atoms are taken to be those of Co, Ni1, Ni2 and Ni3.", "The easiest direction is [1 0 0.37]. Spins along b cost 0.0121 meV per magnetic atom more, and along [0.07 0 1], the hardest, 0.0913. The barrier between the first two is K = 0.129 MJ/m³, to within about 0.023 from the k-points and how they are summed.", "In meV per magnetic atom, the energy along b less that along [1 0 0.37] is made of +0.0131 from spin–orbit coupling in second variation with smearing, +0.0043 from removing the smearing and −0.0054 from the dipolar fields between the atoms (without a sample's shape). Half the change in each element's spin–orbit energy is Co +0.0294, Ni −0.0290, Pd +0.0123. That splits what two elements cause together equally between them, and would add up to the first part if second order were exact.", "Orbital moments are means over a site's atoms, projected on orthogonalised (Löwdin) atomic orbitals, in second variation, and positive where parallel to the atom's spin.", "The elements' parts nearly cancel, so second variation may be far off a self-consistent result.", "The dipolar part is summed over the spin density of the run without spin–orbit coupling. It leaves out each atom's field on itself, taking an atom to be all the points that lie nearest to it. With touching spheres as the atoms, it would be −0.0053 meV per magnetic atom, in place of −0.0054.", "In its projected form, r²SCAN sees the spin density only along the direction that is being tested, so a tilt of the spins away from that direction has no exchange field. Symmetry lets the spins cant when they lie along some of these directions. The projected form leaves out the energy of that canting, which can exceed the whole anisotropy, and reverse its sign.", "The finest k-mesh has 11,664 points. The directions' energies are summed on it by tetrahedra, which have no smearing but converge more slowly with the k-mesh. The density, the spin and orbital moments and the elements' shares have a Gaussian smearing of 0.1 eV. The PAW data and the cutoff, of 561 eV, are the defaults of the DFT code."]}, "run_times": {"this_property": ["r²SCAN single point (9 atoms, 432 k-points, spin-polarised): 26 s on 8 vCPUs (Intel Xeon).", "NumPy and SciPy, dipolar sum over the spin density: 2 s on 8 vCPUs (Intel Xeon).", "r²SCAN single point with force-theorem magnetic anisotropy, continued from the converged state, 2 runs (9 atoms, 432 k-points, spin-polarised): 4.1 min (3,456-point k-mesh for the non-self-consistent bands) and 11 min (11,664-point k-mesh for the non-self-consistent bands) on 8 vCPUs (Intel Xeon).", "Together these used 2.0 vCPU-hours."]}}